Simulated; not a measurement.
{"formula": "Pd2RhTe6", "space_group": "C2/m", "property": "optical response and colour of a metal", "method": {"name": "r²SCAN+rVV10", "program": "dft", "known_error": "In our tests on 21 metals, its reflectance near 633 nm missed the measured one by 4 percentage points in the median, but by 19 to 28 in copper, TiN and AuAl₂, and in an earlier test by 38 in VN."}, "notes": ["The spectrum is that of independent particles, without local fields or spin–orbit coupling. The free electrons' damping isn't calculated, but taken as 0.1 eV. The transitions between bands are smeared by 0.1 eV, and their lifetimes, which would smooth peaks and dips, are left out.", "A reflectance is a flat surface's at normal incidence, and the colour is that of its mirror reflection in daylight. They and ε are means over polarisations. The film is free-standing and has that mean ε, and the sunlight is AM1.5G. The sphere is far smaller than the wavelength, and a value for a range is a mean over photon energy.", "The lowest plasmon is taken as the first energy at which ε₁ rises through zero with an ε₂ under 2, or under 5 if that zero is sharp. The strongest peak of energy loss can lie far higher. Over 8 eV ε₁ often grazes zero, so the plasmon can be many eV wide, and another zero could have counted. Its energy hasn't been tested against measurement."], "structure": {"cell": {"a": 20.534, "b": 4.044, "c": 5.322, "beta": 90.86}, "sites": [["Pd", "4i", 0.3396, 0, 0.508], ["Rh", "2a", 0, 0, 0], ["Te", "4i", 0.1201, 0, 0.1933], ["Te", "4i", 0.2173, 0, 0.7561], ["Te", "4i", 0.4584, 0, 0.2796]], "relaxed_in": "r²SCAN+rVV10", "starting_structure": "a calculated one from the Open Quantum Materials Database"}, "values": {"unscreened_plasma_energy_of_free_electrons_eV": 3.12, "least_unscreened_plasma_energy_over_polarisations_eV": 2.81, "polarisation_of_plasmon_and_onset": "in the direction in which the crystal conducts best", "lowest_plasmon_eV": 18.1, "interband_onset_eV": null, "reflectance_percent": {"450 nm": 56, "550 nm": 57, "633 nm": 59, "650 nm": 60}, "permittivity_at_633_nm": {"ε1": -3.9, "ε2": 23}, "interband_ε2": {"0.5 eV": 71, "0.75 eV": 48, "1 eV": 42, "1.25 eV": 36, "1.5 eV": 32, "2 eV": 23, "3 eV": 13, "5 eV": 4.7}, "plasmonic_quality_−ε1/ε2_at_633_nm": 0.17, "colour_CIELAB": {"L*": 81, "a*": 1, "b*": 2, "C*": 2}, "sunlight_absorbed_by_an_opaque_piece_percent": 39, "daylight_through_a_10_nm_film_percent": 21, "width_of_hyperbolic_range_eV": 0.0, "absorption_of_a_small_sphere_in_water_um2_per_um3": {"400 to 700 nm": 15, "700 to 1350 nm": 4.2}, "mean_interband_ε2_from_800_to_2500_nm": 44}, "ground_state": {"method": "r²SCAN+rVV10", "program": "dft", "energy_above_hull_meV_per_atom": 20, "magnetic_order": "none"}, "notes_on_the_results": {"notes": ["The free electrons' plasma energy is 3.12 eV (3.3 along b, 3.2 at 15° from c and 2.8 at 14° from a). The plasmon is given for light polarised in the direction in which the crystal conducts best. That polarisation's ε₁ first rises through zero at 0.76 eV, but with an ε₂ of 23 that is too damped to count as a plasmon. The lowest zero that is sharp, or has little loss, is the plasmon at 18.10 eV.", "Up to 8 eV, the mean ε₂ of the transitions between bands has a local peak of 5.9 at 6.6 eV. For light polarised in the direction in which the crystal conducts best, the ε₂ of the transitions between bands is already over 1 at 0.3 eV, the lowest energy that is looked at, so no onset is given. A clear window, in which it stays under 1 just above the plasmon, is looked for only where the plasmon lies under 5 eV.", "At 633 nm, depending on the polarisation, the reflectance runs from 58 to 61%, a contrast of 3 points.", "The absorption of a small sphere of it in water has no strong, clear peak between 0.5 and 5 eV, but rises to 79 μm² per μm³ by 5 eV. The sphere's plasmon needs ε₁ near −3.5 and a small ε₂.", "From 4.80 eV to 6.98 eV, ε₁ is negative for one polarisation and positive for another, and that is the widest of several such stretches. But to count as hyperbolic it has to be larger in size than ε₂ in both, and no such range is 0.05 eV wide. Within that stretch it comes nearest at 5.76 eV, where ε is −1.7 + 4.3i at 18° from c and 1.9 + 5.0i along b.", "The remaining notes are on the crystal's structure and ground state.", "The crystal lies 20 meV per atom above another structure of this formula, one built by analogy with a form of Pd₂AuTe₆, in space group P-31m."]}, "run_times": {"this_property": ["r²SCAN+rVV10 single point with independent-particle optics (9 atoms, 324 k-points, 153 bands, k·p interpolation between the k-points): 53 s on 16 vCPUs (AMD EPYC)."]}}